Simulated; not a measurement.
{"formula": "WCo3", "space_group": "P6_3/mmc", "property": "dilute substitutional solute", "of": {"solute": "Fe"}, "method": {"name": "r²SCAN supercell, relaxed in a fixed cell and corrected for its strain", "program": "dft", "known_error": "In pure non-magnetic metals, plain r²SCAN missed 22 measured heats of solution by 0.13 eV on average and up to 0.5, 32 changes of volume by 0.6 Å³ and up to 3.8, with transition metals' the worst, and 18 bindings with a vacancy by 0.07 eV and up to 0.2, and all three heats at saturation were 0.3 to 0.7 eV too high; no compound was checked; no magnet was checked in this functional."}, "notes": ["One atom of Fe took the place of one of Co or W in an antiferromagnetic supercell of 64 atoms that repeats every 9.7 Å, and the atoms were relaxed in the fixed cell. Each of three unlike sites was calculated.", "The values leave out spin–orbit coupling.", "The remaining notes are on the crystal's structure and ground state.", "r²SCAN puts the magnetic metals Cr, Fe and Co too low in energy beside many of their compounds, so one that has been made can seem unstable, most of all where that element is among its competing phases.", "A non-collinear magnetic order, of which none was calculated, may be lower.", "r²SCAN can give a metal moments that are too large, or that the real one lacks, and can choose the wrong order."], "caution": "The crystal's structure or ground state is in some doubt; see the notes after the results.", "structure": {"cell": {"a": 5.071, "c": 4.131}, "sites": [["W", "2c", "1/3", "2/3", 0.25], ["Co", "6h", 0.8373, 0.6746, 0.25]], "relaxed_in": "r²SCAN", "starting_structure": "a measured one from the Crystallography Open Database"}, "values": {"replaces": "Co", "heat_of_solution_from_its_element_eV": 0.36, "chemical_potential_of_the_replaced_atom_for_that_heat_from_its_element_eV": 0.0, "heat_of_solution_at_saturation_eV": 0.8, "change_of_volume_Å3_per_solute_atom": 1.6, "solute_moment_μB": 2.4}, "ground_state": {"method": "r²SCAN", "program": "dft", "energy_above_hull_meV_per_atom": 88, "magnetic_order": "antiferromagnetic"}, "notes_on_the_results": {"notes": ["Its heat of solution on Co is 0.36 eV, counted from ferromagnetic bcc Fe (space group Im-3m). By these energies the host lies above a mixture of other phases, and so can't grow in equilibrium. The conditions that those would set stand in for its growth, with a chemical potential, counted from the element at 0 K, of 0.00 eV for Co. The heat would be 0.44 eV on Co and 0.79 eV on W. At saturation the heat on Co is 0.80 eV, with chemical potentials, counted from the elements at 0 K, of −0.44 eV for Fe and 0.00 eV for Co, in equilibrium with elemental Co and solid Fe₃Co₄ from Alexandria. That heat depends on how stable solid Fe₃Co₄ really is, for which only a predicted structure was used. The higher the heat at saturation, the less dissolves. The host lies 88 meV per atom above its competing phases of other formulas, and is taken as level with them for the chemical potentials, which is a convention: setting them by the host and some of those phases could move a heat by many times that much. r²SCAN puts the magnetic metal Fe too low in energy beside many of its compounds, so a heat that is counted from it may be some tenths of an eV too high, above all where the solute loses its moment.", "With the Fe on Co, relaxing moves the nearest atoms: 8 Co by 0.01 Å outwards on average; 4 W by 0.03 Å outwards on average. The Fe ends 0.05 Å off the site, and as nearest neighbours has 8 Co at 2.44 to 2.64 Å and 4 W at 2.53 to 2.63 Å. By the cell's stress and the host's bulk modulus, each atom of Fe would swell the crystal by 1.6 Å³, or 14% of a mean atom's volume. The Fe has a moment of 2.37 μB. A real solute's may fluctuate or be screened, which this calculation can't show, and its size and heat depend on it. The cell has a net moment of 1.27 μB, along the solute's.", "On Co the Fe would change the volume by +1.0 Å³, has a moment of 1.88 μB, and has 8 Co at 2.47 to 2.61 Å and 4 W at 2.55 Å. On W it would change the volume by −0.7 Å³, has a moment of 3.11 μB, and has 12 Co at 2.46 to 2.60 Å.", "No site between the atoms was calculated. Each cell was relaxed again after the Fe had been pushed 0.3 Å off its place, so that no symmetry could hold it. That gained no more than 0.02 eV. A lower form may still have been missed. Zero-point motion and the entropy of vibrations are left out.", "The remaining notes are on the crystal's structure and ground state.", "In its magnetic order, a distortion strains the crystal by up to 0.6% and shifts atoms by up to 0.01 Å, which is averaged out in the structure that is given."]}, "run_times": {"this_property": ["Choice of a supercell: 3 s on 16 vCPUs (AMD EPYC).", "r²SCAN single point, 9 runs (spin-polarised): from 26 s (16 atoms, 864 k-points) to 2.5 min (64 atoms, 3×3×3 k-mesh) on 16 vCPUs (AMD EPYC), summing to 13 min.", "r²SCAN single point, 3 runs (64 atoms, 6×6×6 k-mesh, spin-polarised): 5.4 to 6.9 min each on 32 vCPUs (AMD EPYC), summing to 19 min.", "r²SCAN relaxation in a fixed cell, 9 runs (64 atoms, 3×3×3 k-mesh, spin-polarised): from 2.4 min (4 steps) to 7.0 min (7 steps) on 16 vCPUs (AMD EPYC), summing to 41 min.", "Together these used 24 vCPU-hours.", "Its runs, timed or not, include those on the perfect crystal, but not any shared ones behind its elements' energies and its competing phases."]}}